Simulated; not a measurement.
{"formula": "Zn4Si2O7(OH)2·H2O", "space_group": "Imm2", "property": "orbital make-up of the electronic states", "method": {"name": "r²SCAN, with Löwdin's projections of the states", "program": "our DFT code", "known_error": "In our tests on 61 crystals, our DFT code and VASP agreed within 0.05 eV on a centre and 1 point on a share nine times in ten, but another choice of orbitals often changes a share by 10 to 60% of itself, and typically moves a centre by 0.1 eV, or by 0.3 for an early metal's d and 0.7 for a metal's p."}, "notes": ["Our DFT code projects the states on free atoms' orbitals, made orthogonal by Löwdin's method, and our own script averages over energy, so counts and shares are approximate.", "A shell's centre is the mean energy of the middle 80% of its filled states, over all its element's atoms, and its marks are the means around their 10% and 90% points. Its count includes its share of the bonds, so a formally empty shell has one too.", "What a shell has below the lowest energy that is counted, as in the 2s bands of N, O and F, is left out, so its count can be short.", "In our tests against measurement (in arXiv:1505.05245 and arXiv:2007.11150), r²SCAN put the d states of Zn and Cd 1.6 to 3.2 eV too high.", "Energies are from the valence-band top, and states are counted down to −12 eV, or −17 for Zn 3d. A shell may have gaps between its marks, so its centre is a mean and needn't be a level. Weight in a distant band can pull a mark far out, and the centre too.", "The shares of the highest filled and the lowest empty state are means over any states that are degenerate with them. Those within 0.3 eV can differ, since a flatter band nearby can outweigh that state.", "The remaining notes are on the crystal's structure and ground state.", "The gap in r²SCAN is typically 20 to 30% too narrow, by our tests."], "caution": "Some of these results are doubtful; see the notes after them.", "values": {"filled_shells": {"Zn 3d": {"electrons_per_atom": 9.9, "centre_eV": -3.73, "lower_mark_eV": -5.1, "upper_mark_eV": -1.5}, "H 1s": {"electrons_per_atom": 0.3, "centre_eV": -6.04, "lower_mark_eV": -6.8, "upper_mark_eV": -3.4}, "Si 3p": {"electrons_per_atom": 0.9, "centre_eV": -4.32, "lower_mark_eV": -6.3, "upper_mark_eV": -1.7}, "O 2p": {"electrons_per_atom": 5.3, "centre_eV": -2.88, "lower_mark_eV": -6.0, "upper_mark_eV": -0.5}}, "shares_within_0.3_eV_of_the_valence_band_top_percent": {"O 2p": 80, "Zn 3d": 18, "the rest": 2}, "shares_within_0.3_eV_of_the_conduction_band_bottom_percent": {"H 1s": 11, "O 2p": 3, "the rest": 85}, "shares_of_the_highest_filled_state_percent": {"O 2p": 81, "Zn 3d": 18, "the rest": 1}, "shares_of_the_lowest_empty_state_percent": {"H 1s": 11, "O 2p": 1, "the rest": 88}}, "structure": {"cell": {"a": 8.423, "b": 10.719, "c": 5.089}, "sites": [["Zn", "8e", 0.2029, 0.1623, 0], ["H", "4c", 0.3778, 0, 0.1736], ["H", "4c", 0.411, 0, 0.6481], ["Si", "4d", 0, 0.1465, 0.507], ["O", "2a", 0, 0, 0.5937], ["O", "2b", 0, 0.5, 0.027], ["O", "4c", 0.3041, 0, 0.0277], ["O", "4d", 0, 0.165, 0.1911], ["O", "8e", 0.16, 0.2061, 0.6343]], "relaxed_in": "r²SCAN", "starting_structure": "a calculated one from the Materials Project"}, "ground_state": {"method": "r²SCAN", "program": "our DFT code", "energy_above_hull_meV_per_atom": 14, "magnetic_order": "none"}, "notes_on_the_results": {"notes": ["The rest of the states lies in shells that aren't named, such as most elements' outer s, or in no orbital, as between the atoms. At the conduction-band bottom it is so large that the named shells are a poor description. Most metals' empty p shells aren't projected on, so their neighbours' counts and shares take in part of that weight.", "The remaining notes are on the crystal's structure and ground state.", "The crystal's relaxation began in space group Pnn2 with 40 atoms in the primitive cell, and ended within 0.03 Å of the higher symmetry of space group Imm2."]}, "run_times": {"this_property": ["Our DFT code, r²SCAN single point with density of states (20 atoms, 6×6×6 k-mesh, 13×13×13 k-mesh for the density of states): 70 s on 16 vCPUs (AMD EPYC)."]}}